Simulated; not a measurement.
{"material": "amorphous Si₉₅H₅ at 2.196 g/cm³", "family": "covalent amorphous films", "design": {"base": "Si", "second": "H", "second_percent": 5, "third": null, "third_percent": 0, "fourth": null, "fourth_percent": 0, "packing": 95}, "nominal_atomic_percent": {"H": 5.0, "Si": 95.0}, "method": "One cell of this glass, which learned potentials quenched from the melt and DFT then relaxed. One cell's values scatter about the glass's. Springs hindered gas molecules from forming while it was hot, and where there is Si they also hinder any O from bonding to C or H. The density is an input. So fast a quench leaves far more dangling bonds than a real film has, and the composition may really crystallise or unmix. VASP then calculated the cells in r²SCAN+rVV10 at one k-point, without spin. A cell counts as relaxed if no force is over 0.15 eV/Å. A learned potential proposes how the ions follow a strain or a field, and directions in which it slides are pinned. That can leave one cell's modulus a fifth too high. The moduli are Voigt's averages, an upper bound. Neighbours are counted within 0.4 Å of the sum of their covalent radii but not across four-membered rings, and their means are over the atoms other than hydrogen. The mean bond length averages each kind of bond's median, and leaves out bonds to hydrogen. The formation energy is from the elements' crystals and molecules, whose runs had their own cutoff and k-meshes, with no correction. The electrons' responses are plain r²SCAN's. The spectrum is of independent electrons on a finer mesh, with the empty bands raised by HSE06's shift. The index is at 633 nm, from ε∞ in a finite field, with that spectrum's dispersion. A defect's absorption can pull a cell's index below √ε∞.", "check_against_measurements": {"summary": "Against measurements on deposited films, at their measured densities, this method's mean error, and its root-mean-square error in a change, were: Young's modulus 15% high and 31% (9 cases, and 4 with no value); index 31% high and 76% (10 cases, and 7 with no value); dielectric constant κ 4% low and 23% (13 cases, and 1 with no value). Over amorphous materials of all sorts, they were 1% high and 2% for 50 bond lengths, and 1% high and 13% for 53 coordination numbers. The index did no better than predicting no change. No formation energy or thermal conductivity was compared.", "properties": {"Young's modulus": {"bar": "missed, with an error in a change of 31%, against a bar of 22% and 143% for predicting no change", "least_change_taken_as_resolved": "37%"}, "dielectric constant κ": {"bar": "missed, with an error in a change of 23%, against a bar of 15% and 40% for predicting no change", "least_change_taken_as_resolved": "27%"}, "mean bond length": {"bar": "missed, with an error in a change of 2.7% among films, against a bar of 2% and 22% for predicting no change", "least_change_taken_as_resolved": "4%"}, "mean coordination number": {"bar": "missed, with an error in a change of 13% (15% among films), against a bar of 10% and 69% for predicting no change", "least_change_taken_as_resolved": "17%"}}, "failed": {"refractive index": "an error in a change of 76%, against a bar of 3.5% and 18% for predicting no change"}}, "atoms_in_the_cell": {"H": 6, "Si": 100}, "density_g_per_cm3": 2.196, "youngs_modulus_gpa": 81.933, "mean_coordination": 3.94, "mean_bond_length_angstrom": 2.357, "formation_energy_ev_per_atom": 0.283, "pressure_gpa": 0.138, "bulk_modulus_gpa": 58.826, "shear_modulus_gpa": 32.311, "hse06_gap_between_levels_at_gamma_ev": 0.212, "failures": ["It gave no response to a field. Its gap in r²SCAN is under 0.25 eV, which is too narrow for a finite field."], "structure_from_the_learned_potential": {"cubic_cell_side_angstrom": 12.863, "positions_angstrom": {"H": [[8.169, 7.799, 12.603], [8.071, 5.569, 9.874], [5.946, 8.329, 10.157], [6.186, 12.289, 11.706], [7.206, 4.172, 9.23], [5.779, 6.218, 9.03]], "Si": [[8.95, 11.203, 0.13], [1.132, 11.798, 7.688], [6.309, 4.902, 6.092], [5.055, 5.344, 8.061], [9.276, 11.66, 10.671], [1.272, 11.18, 1.531], [10.697, 0.645, 11.171], [11.426, 9.604, 5.209], [12.18, 3.826, 12.203], [1.873, 8.629, 3.984], [0.787, 5.845, 4.11], [3.221, 0.01, 7.567], [9.737, 5.684, 1.447], [9.648, 0.615, 0.353], [1.076, 7.069, 0.238], [0.489, 8.456, 5.89], [1.659, 9.5, 7.673], [5.758, 10.703, 4.995], [1.866, 10.933, 3.783], [5.268, 12.147, 6.696], [1.137, 2.886, 7.213], [2.366, 3.904, 10.207], [4.879, 4.356, 12.284], [1.404, 2.178, 3.308], [0.631, 4.235, 2.538], [5.55, 7.669, 2.393], [8.766, 7.221, 7.148], [11.411, 8.628, 9.126], [6.631, 2.833, 9.467], [8.006, 12.157, 8.792], [12.677, 10.3, 12.74], [6.408, 1.211, 6.02], [12.578, 5.975, 11.413], [3.035, 6.307, 7.407], [1.502, 0.376, 10.591], [9.303, 5.917, 9.129], [9.981, 6.115, 5.474], [1.308, 5.862, 9.237], [0.624, 12.165, 5.464], [10.946, 0.43, 2.252], [0.785, 2.249, 9.425], [10.127, 9.092, 7.157], [7.051, 11.124, 1.536], [7.864, 4.243, 1.683], [3.402, 2.385, 7.187], [4.368, 3.371, 9.041], [3.357, 10.894, 0.361], [4.172, 11.311, 3.439], [5.857, 11.326, 8.77], [7.77, 10.437, 3.683], [12.489, 12.005, 11.112], [7.787, 1.473, 7.93], [11.489, 2.671, 10.31], [3.726, 0.319, 0.459], [11.211, 10.874, 9.562], [0.519, 1.647, 5.381], [4.957, 9.297, 9.593], [12.294, 6.273, 5.918], [3.759, 8.531, 7.7], [5.953, 5.555, 1.261], [0.506, 0.546, 1.761], [2.19, 5.133, 1.058], [1.37, 8.917, 11.552], [7.552, 8.059, 3.667], [3.756, 2.587, 3.399], [7.795, 0.94, 4.135], [8.401, 3.155, 3.688], [8.582, 4.214, 5.725], [0.379, 7.638, 2.513], [5.058, 8.651, 5.807], [6.841, 7.204, 5.764], [4.857, 3.048, 5.448], [12.731, 4.834, 7.689], [10.674, 4.049, 8.608], [0.794, 8.194, 9.398], [11.03, 12.032, 5.609], [4.55, 0.595, 2.571], [2.956, 5.574, 5.115], [3.293, 10.261, 10.985], [1.711, 1.296, 12.748], [5.133, 0.482, 11.517], [4.184, 4.175, 1.694], [10.618, 7.083, 10.669], [10.585, 9.547, 0.774], [5.014, 9.928, 1.649], [11.163, 8.724, 2.976], [11.421, 4.063, 1.572], [3.65, 12.421, 9.895], [6.769, 0.549, 2.076], [9.948, 11.391, 7.632], [9.608, 7.026, 3.35], [9.66, 2.646, 7.058], [10.558, 2.505, 3.206], [11.07, 1.683, 5.393], [3.916, 7.485, 4.141], [9.491, 12.14, 3.888], [1.641, 3.556, 12.36], [6.3, 2.502, 11.704], [7.778, 2.09, 0.583], [9.637, 7.524, 12.743]]}}, "structure_relaxed_by_dft": {"cubic_cell_side_angstrom": 12.863, "positions_angstrom": {"H": [[8.143, 7.827, 12.635], [8.083, 5.646, 9.885], [5.987, 8.378, 10.124], [6.126, 12.161, 11.69], [7.297, 4.167, 9.177], [5.83, 6.194, 9.048]], "Si": [[8.92, 11.21, 0.109], [1.058, 11.755, 7.757], [6.323, 4.905, 6.103], [5.095, 5.313, 8.09], [9.31, 11.682, 10.649], [1.261, 11.141, 1.536], [10.668, 0.694, 11.167], [11.511, 9.723, 5.186], [12.164, 3.848, 12.209], [1.906, 8.585, 3.985], [0.744, 5.824, 4.121], [3.164, 12.861, 7.577], [9.75, 5.717, 1.477], [9.647, 0.623, 0.353], [1.086, 7.105, 0.294], [0.511, 8.467, 5.89], [1.668, 9.496, 7.683], [5.754, 10.696, 5.003], [1.871, 10.885, 3.79], [5.209, 12.184, 6.668], [1.129, 2.85, 7.224], [2.42, 3.911, 10.248], [4.945, 4.254, 12.297], [1.412, 2.144, 3.315], [0.606, 4.198, 2.563], [5.568, 7.667, 2.363], [8.781, 7.279, 7.151], [11.458, 8.664, 9.125], [6.686, 2.844, 9.429], [8.026, 12.168, 8.784], [12.658, 10.298, 12.741], [6.385, 1.239, 5.988], [12.532, 6.027, 11.538], [3.096, 6.292, 7.41], [1.452, 0.415, 10.607], [9.32, 5.963, 9.126], [9.98, 6.126, 5.491], [1.405, 5.82, 9.153], [0.682, 12.095, 5.513], [10.932, 0.397, 2.252], [0.766, 2.273, 9.437], [10.191, 9.12, 7.132], [7.024, 11.147, 1.518], [7.878, 4.253, 1.676], [3.402, 2.376, 7.21], [4.399, 3.33, 9.064], [3.33, 10.879, 0.353], [4.167, 11.319, 3.444], [5.937, 11.23, 8.62], [7.743, 10.434, 3.656], [12.457, 12.038, 11.162], [7.775, 1.468, 7.887], [11.476, 2.719, 10.301], [3.718, 0.303, 0.438], [11.294, 10.929, 9.525], [0.542, 1.575, 5.393], [4.939, 9.304, 9.595], [12.281, 6.29, 5.936], [3.766, 8.538, 7.69], [5.941, 5.538, 1.25], [0.514, 0.506, 1.786], [2.157, 5.131, 1.089], [1.35, 8.908, 11.544], [7.548, 8.06, 3.669], [3.756, 2.597, 3.391], [7.778, 0.95, 4.113], [8.393, 3.166, 3.679], [8.595, 4.21, 5.73], [0.358, 7.634, 2.539], [5.052, 8.633, 5.794], [6.85, 7.212, 5.777], [4.823, 3.08, 5.451], [12.75, 4.823, 7.672], [10.671, 4.083, 8.594], [0.82, 8.12, 9.399], [10.891, 12.123, 5.654], [4.533, 0.589, 2.559], [2.925, 5.563, 5.123], [3.265, 10.263, 10.967], [1.689, 1.302, 12.769], [5.14, 0.416, 11.477], [4.17, 4.136, 1.655], [10.638, 7.144, 10.679], [10.569, 9.568, 0.769], [4.999, 9.94, 1.644], [11.183, 8.794, 2.971], [11.402, 4.06, 1.574], [3.515, 12.424, 9.914], [6.752, 0.57, 2.06], [9.93, 11.382, 7.656], [9.631, 7.073, 3.378], [9.672, 2.636, 7.073], [10.541, 2.475, 3.189], [11.087, 1.679, 5.399], [3.94, 7.448, 4.117], [9.433, 12.127, 3.879], [1.619, 3.56, 12.387], [6.344, 2.42, 11.648], [7.788, 2.095, 0.582], [9.614, 7.543, 12.76]]}}, "run_times": ["melt and quenches on learned NEPs in LAMMPS, and an anneal on PET-MAD-S 1.6, 6 runs (101 to 106 atoms): 4,521 to 5,308 s each on 4 vCPUs (AMD EPYC).", "r²SCAN+rVV10 relaxation in VASP, 6 runs (101 to 106 atoms): 311 to 641 s each on 16 vCPUs (AMD EPYC, Intel Xeon).", "r²SCAN response to a field in VASP, with no result, 3 runs: 37 to 63 s each on 16 vCPUs (AMD EPYC, Intel Xeon).", "r²SCAN+rVV10 elastic constants in VASP, 6 runs (101 to 106 atoms): 507 to 1,060 s each on 16 vCPUs (AMD EPYC, Intel Xeon).", "HSE06 levels in VASP, 4 runs (101 to 106 atoms): 92 to 145 s each on 16 vCPUs (AMD EPYC).", "r²SCAN optical spectrum in VASP, 4 runs (101 to 106 atoms): 282 to 876 s each on 16 vCPUs (AMD EPYC, Intel Xeon).", "r²SCAN response to a field in VASP (105 atoms): 1,238 s on 16 vCPUs (AMD EPYC).", "r²SCAN+rVV10 force constants in VASP (105 atoms): 332 s on 16 vCPUs (AMD EPYC)."]}